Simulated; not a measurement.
{"formula": "Rb3NdTm2Se6", "space_group": "C2/m", "property": "relaxed structure and formation energy", "method": {"name": "r²SCAN+rVV10", "program": "our DFT code"}, "notes": ["A learned potential took the relaxation's first steps, and DFT finished it. No distortion of lower symmetry was looked for, except any that an order of spins or orbitals brings, so the crystal may be unstable against one.", "The hull is built from a list of measured and predicted phases of these elements, in the same method. Most of those were relaxed by a learned potential and then loosely by DFT, which in a few left the potential's cell as it was.", "A label such as Rb1 counts that element's sites, in the structure's order.", "The formation energy is relative to bcc Rb, double hcp Nd, hcp Tm (taken without spin, though weak 5d moments would lower that metal by about 25 meV per atom in r²SCAN with 4f frozen) and trigonal Se.", "Our list of phases has no other structure of this formula, so none was compared.", "Nd and Tm are calculated as trivalent, with their 4f electrons held in the core, so those moments and levels are left out. Their PAW files are pslibrary's, regenerated with an added f projector that was set by agreement with VASP.", "Holding 4f in the core leaves false steps in formation energy from one lanthanide to the next. The energy above the hull mostly cancels these steps. A frozen 4f shell overstates the lanthanides' contraction. In our r²SCAN tests against measured cells, insulators' volumes were typically 2% too large with Pr or Nd and 1 to 2% too small with Dy to Tm, against 0.5% too large with Y, La or Lu. Tm's empty 4f level may really lie below the conduction band, and narrow the gap.", "The gap in r²SCAN+rVV10 is usually too narrow, unless a real 4f level lies inside it."], "values": {"formation_energy_eV_per_atom": -2.021, "energy_above_hull_meV_per_atom": 5, "band_gap_eV": 2.23, "gap_is_direct": false, "least_direct_gap_eV": 2.69, "density_g_per_cm3": 5.56, "volume_Å3_per_atom": 30.19, "magnetic_order_without_4f_moments": "none", "dimensions_of_bonding": 3, "is_polar": false, "nearest_neighbours_Å": {"Tm–Se": 2.85, "Nd–Se": 2.95, "Rb–Se": 3.35}, "neighbours": {"Rb1": "6 Se (2 at 3.35 and 4 at 3.43 Å) [RbSe₆ octahedron, angles 75 to 105°]", "Rb2": "6 Se (2 at 3.36, 2 at 3.42 and 2 at 3.44 Å) [RbSe₆ octahedron, angles 75 to 106°]", "Nd": "6 Se (2 at 2.95 and 4 at 2.96 Å) [NdSe₆ octahedron, angles 85 to 95°]", "Tm": "6 Se at 2.85 Å [TmSe₆ octahedron, angles 85 to 93°]", "Se1": "2 Tm at 2.85 Å, 1 Nd at 2.95 Å and 3 Rb (1 at 3.35 and 2 at 3.42 Å)", "Se2": "2 Tm at 2.85 Å, 1 Nd at 2.96 Å and 3 Rb (1 at 3.36, 1 at 3.43 and 1 at 3.44 Å)"}, "lowest_mixture_of_other_formulas": [{"formula": "RbTmSe2", "space_group": "R-3m", "share_of_atoms": 0.667, "formation_energy_eV_per_atom": -2.028, "structure_is_by_analogy": true}, {"formula": "RbNdSe2", "space_group": "R-3m", "share_of_atoms": 0.333, "formation_energy_eV_per_atom": -2.024, "structure_is_from": "the Materials Project"}], "energy_above_that_mixture_meV_per_atom": 5}, "structure": {"cell": {"a": 7.278, "b": 12.607, "c": 8.261, "beta": 107.1}, "sites": [["Rb", "2a", 0, 0, 0], ["Rb", "4g", 0, 0.3363, 0], ["Nd", "2d", 0, 0.5, 0.5], ["Tm", "4h", 0, 0.167, 0.5], ["Se", "4i", 0.2206, 0, 0.6967], ["Se", "8j", 0.2385, 0.3275, 0.6979]], "relaxed_in": "r²SCAN+rVV10", "before_relaxation": {"source": "a calculated one from the Alexandria database", "space_group": "C2/m", "cell": {"a": 7.37, "b": 12.766, "c": 8.369, "beta": 107.1}, "sites": [["Rb", "2a", 0, 0, 0], ["Rb", "4g", 0, 0.3354, 0], ["Nd", "2d", 0, 0.5, 0.5], ["Tm", "4h", 0, 0.1669, 0.5], ["Se", "4i", 0.2208, 0, 0.6952], ["Se", "8j", 0.2375, 0.3279, 0.6958]]}}, "notes_on_the_results": {"notes": ["Through its 6 Se, Nd shares edges with 6 Tm. Through its 6 Se, Tm shares edges with 3 Nd and 3 Tm. That count leaves out Rb.", "No moments survive from a start with parallel spins.", "The band gap is indirect, from Γ to the zone-boundary point k = (0, 1, 0). The least direct gap lies at a point near k = (0.5, 0.39, −0.47). Here k is in the reciprocal axes of the conventional cell."], "on_the_method": {"known_error": "On compounds with a large volume per atom in our tests, it missed measured formation enthalpies by 0.06 eV per atom and volumes by 1.7% on average. Its competing phases and elements may have used any of our builds. Put on one zero, their energies agreed within 0.13 meV per atom in nine of ten, but about one magnetic run in fifty ended in another state."}}, "run_times": {"relaxation_and_ground_state": ["The learned potential PET-OMat, first guess at the structure, which DFT may not use (12 atoms): 8 s on 4 vCPUs (Intel Xeon).", "Our DFT code, r²SCAN+rVV10 single point (12 atoms, 30 k-points, spin-polarised): 12 s on 4 vCPUs (AMD EPYC).", "Our DFT code, r²SCAN+rVV10 single point (12 atoms, 108 k-points): 19 s on 16 vCPUs (Intel Xeon).", "Our DFT code, r²SCAN+rVV10 relaxation (12 atoms, 30 k-points, 5 steps): 12 s on 16 vCPUs (Intel Xeon).", "Our DFT code, r²SCAN+rVV10 single point with band energies, 3 runs (12 atoms, 30 k-points): from 10 s (bands at 36 k-points) to 15 s (bands at 51 k-points) on 16 vCPUs (Intel Xeon), summing to 37 s.", "Together these used 19 vCPU-minutes."]}}